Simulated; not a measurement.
{"material": "amorphous Ba₀.₈Ge₀.₂O₁.₂ on GaSb", "family": "amorphous insulators on silicon, germanium and other cubic channels", "design": {"channel": "GaSb", "host": "Ba", "guest": "Ge", "share": 0.2, "nitrogen": 0}, "what": "one periodic stack of amorphous Ba₀.₈Ge₀.₂O₁.₂ and GaSb(001), with two interfaces", "formula": "Ba52Ga48Ge13O90Sb40", "method": "A stack is periodic, with two abrupt interfaces on GaSb(001), and has no native oxide, interlayer, hydrogen or fixed charge. Both of the channel's faces end in Ga. The insulator has just enough extra anions to take the electrons of the faces' cut bonds. The insulator was melted and quenched between the faces by the learned potential PET-MAD, with every mass set to 25 u, under restraints that keep the channel whole, its back bonds free of anions, the anions apart and the film unpolarised. Then r²SCAN relaxed it for up to about eight steps at one k-point, with the channel's inner planes held, and lined up the two sides by the potentials at their atoms. The insulator's edges are medians over 6 cells of the glass alone, which PET-MAD quenched and r²SCAN relaxed. They are from PBE0 with 1/ε∞ of exact exchange, in one snapshot of PET-MAD's zero-point and 300 K vibrations. The channel's edges are HSE06's at r²SCAN's lattice, with the valence edge raised as spin–orbit coupling raises r²SCAN's. The code is our DFT code, but for the channel's lattice and spin–orbit shift and the glass's ε∞, which are VASP's.", "check_against_measurements": {"summary": "This method failed its check, against internal photoemission from one group on 12 channels and photoemission from seven groups on silicon. Between channels, a change in the insulator's conduction edge over the channel's valence edge was 0.68 eV off (root mean square), where 0.5 was allowed and predicting no change gives 0.70. A change of insulator was 0.69 eV off for electrons, against 0.64, and 0.87 for holes, against 0.92. Without silica, both were about twice as far off as predicting no change. Against internal photoemission, the conduction edges of insulators other than silica lay 0.5 eV too low on silicon, on average, and 0.5 eV too high on germanium. Barriers for holes were 0.7 eV too high on average, and Al₂O₃'s and HfO₂'s on silicon 0.9 to 2.3 eV too high. Nine of the alloy channels weren't compared, SiGe among them. The channel's gap, which the barrier for electrons subtracts, is unchecked, as are the density, the permittivity and the bonds.", "properties": {}}, "caveats": ["The potential feels no long-range field, and it sets where the ions near the interface end up, and so the interface's dipole. Melting eight pairs again in r²SCAN moved their mean barriers by up to 0.7 eV, and the standard errors leave that out.", "A stack has a gap if r²SCAN gives it over 0.3 eV at its one k-point. The others are averaged in, and the mean is unsound if they are the majority.", "By our own rule, a cell is partly crystallised if its cations' strongest Bragg peak is over half a perfect crystal's. Glassy ones have 0.15 to 0.4 of it, and some lie between.", "The hybrid's gaps of these glasses can miss those of real films by about 2 eV either way. Silica's is 9.9 eV against a measured 8.9 (Afanas'ev and Stesmans, 2000)."], "this_stack": {"electron_barrier_ev": 1.691, "hole_barrier_ev": 2.464, "r2scan_gap_at_one_k_point_ev": 1.153}, "mean_of_all_stacks": {"electron_barrier_ev": 1.635, "hole_barrier_ev": 2.52, "percent_with_a_gap": 90.0}, "partly_crystallised": false, "strongest_bragg_peak_of_the_cations": 0.17, "mean_atom_of_the_channel_faces": {"bonds_to_insulator_anions": 1.938, "bonds_to_insulator_cations": 0.0, "bonds_along_the_face": 0.0, "share_with_under_four_bonds": 0.062}, "largest_force_left_ev_angstrom": 0.234, "quench_ps": 13.8, "structure_from_learned_potential": {"lattice_angstrom": [[12.272, 0.0, 0.0], [0.0, 12.272, 0.0], [0.0, 0.0, 39.924]], "sites_fractional": [["Ga", 0.0137, 0.0341, 0.3859], ["Ga", 0.2134, 0.2399, 0.3914], ["Ga", 0.0202, 0.5133, 0.3891], ["Ga", 0.2186, 0.7207, 0.3832], ["Ga", 0.5179, 0.0342, 0.3888], ["Ga", 0.7247, 0.2293, 0.3879], ["Ga", 0.511, 0.5377, 0.3828], ["Ga", 0.7084, 0.7164, 0.3677], ["Sb", 0.1205, 0.3756, 0.3474], ["Sb", 0.3674, 0.1327, 0.3506], ["Sb", 0.1208, 0.8807, 0.3483], ["Sb", 0.3682, 0.6305, 0.3434], ["Sb", 0.6204, 0.3785, 0.3493], ["Sb", 0.8697, 0.1318, 0.3466], ["Sb", 0.6155, 0.8897, 0.3451], ["Sb", 0.8813, 0.6196, 0.3463], ["Ga", 0.9978, 0.252, 0.3078], ["Ga", 0.2524, 0.0008, 0.3094], ["Ga", 0.0009, 0.7539, 0.3081], ["Ga", 0.2482, 0.4957, 0.3074], ["Ga", 0.4965, 0.2506, 0.3095], ["Ga", 0.7535, 0.0018, 0.3073], ["Ga", 0.4982, 0.753, 0.3066], ["Ga", 0.7486, 0.4964, 0.3082], ["Sb", 0.125, 0.125, 0.269], ["Sb", 0.375, 0.375, 0.269], ["Sb", 0.125, 0.625, 0.269], ["Sb", 0.375, 0.875, 0.269], ["Sb", 0.625, 0.125, 0.269], ["Sb", 0.875, 0.375, 0.269], ["Sb", 0.625, 0.625, 0.269], ["Sb", 0.875, 0.875, 0.269], ["Ga", 0.0, 0.0, 0.2305], ["Ga", 0.25, 0.25, 0.2305], ["Ga", 0.0, 0.5, 0.2305], ["Ga", 0.25, 0.75, 0.2305], ["Ga", 0.5, 0.0, 0.2305], ["Ga", 0.75, 0.25, 0.2305], ["Ga", 0.5, 0.5, 0.2305], ["Ga", 0.75, 0.75, 0.2305], ["Sb", 0.125, 0.375, 0.1921], ["Sb", 0.375, 0.125, 0.1921], ["Sb", 0.125, 0.875, 0.1921], ["Sb", 0.375, 0.625, 0.1921], ["Sb", 0.625, 0.375, 0.1921], ["Sb", 0.875, 0.125, 0.1921], ["Sb", 0.625, 0.875, 0.1921], ["Sb", 0.875, 0.625, 0.1921], ["Ga", 0.0, 0.25, 0.1537], ["Ga", 0.25, 0.0, 0.1537], ["Ga", 0.0, 0.75, 0.1537], ["Ga", 0.25, 0.5, 0.1537], ["Ga", 0.5, 0.25, 0.1537], ["Ga", 0.75, 0.0, 0.1537], ["Ga", 0.5, 0.75, 0.1537], ["Ga", 0.75, 0.5, 0.1537], ["Sb", 0.125, 0.125, 0.1153], ["Sb", 0.375, 0.375, 0.1153], ["Sb", 0.125, 0.625, 0.1153], ["Sb", 0.375, 0.875, 0.1153], ["Sb", 0.625, 0.125, 0.1153], ["Sb", 0.875, 0.375, 0.1153], ["Sb", 0.625, 0.625, 0.1153], ["Sb", 0.875, 0.875, 0.1153], ["Ga", 0.9982, 0.0, 0.0749], ["Ga", 0.2468, 0.2538, 0.0774], ["Ga", 0.0031, 0.5029, 0.074], ["Ga", 0.2492, 0.7509, 0.0739], ["Ga", 0.4981, 0.9976, 0.0757], ["Ga", 0.7514, 0.2527, 0.0787], ["Ga", 0.497, 0.504, 0.0792], ["Ga", 0.7529, 0.7516, 0.0746], ["Sb", 0.1538, 0.3936, 0.0364], ["Sb", 0.3661, 0.1254, 0.0393], ["Sb", 0.1248, 0.8823, 0.0317], ["Sb", 0.388, 0.6236, 0.0368], ["Sb", 0.626, 0.3822, 0.0439], ["Sb", 0.8786, 0.1413, 0.0382], ["Sb", 0.6306, 0.8857, 0.0353], ["Sb", 0.8808, 0.6328, 0.0336], ["Ga", 0.037, 0.2516, 0.0055], ["Ga", 0.2266, 0.0445, 0.9943], ["Ga", 0.9856, 0.7767, 0.9896], ["Ga", 0.3284, 0.4653, 0.9924], ["Ga", 0.4953, 0.2606, 0.0085], ["Ga", 0.7073, 0.073, 0.0039], ["Ga", 0.5371, 0.722, 0.9982], ["Ga", 0.7233, 0.5173, 0.003], ["O", 0.8277, 0.0992, 0.7894], ["Ba", 0.8288, 0.6535, 0.8072], ["Ba", 0.6713, 0.6236, 0.6961], ["O", 0.2991, 0.4149, 0.7343], ["O", 0.8954, 0.9881, 0.9094], ["O", 0.8558, 0.8415, 0.5673], ["Ba", 0.5288, 0.9584, 0.9488], ["Ba", 0.1465, 0.1285, 0.8284], ["O", 0.544, 0.3724, 0.8877], ["O", 0.5892, 0.1568, 0.9894], ["Ge", 0.2121, 0.8277, 0.5028], ["O", 0.0292, 0.9777, 0.7942], ["O", 0.8239, 0.8713, 0.7766], ["Ba", 0.0146, 0.2165, 0.6221], ["Ge", 0.876, 0.3813, 0.9446], ["Ba", 0.818, 0.6594, 0.9321], ["Ba", 0.9838, 0.2614, 0.4537], ["Ba", 0.4611, 0.323, 0.4444], ["Ba", 0.9218, 0.3696, 0.8599], ["O", 0.8571, 0.7006, 0.8702], ["O", 0.5176, 0.5149, 0.5517], ["O", 0.6392, 0.6216, 0.981], ["O", 0.5944, 0.2227, 0.7792], ["O", 0.1189, 0.9078, 0.4796], ["Ba", 0.4211, 0.737, 0.5464], ["Ba", 0.6348, 0.2438, 0.9291], ["O", 0.6969, 0.5617, 0.6348], ["Ba", 0.1254, 0.5234, 0.9172], ["Ba", 0.3052, 0.4155, 0.5541], ["O", 0.4775, 0.6466, 0.6767], ["O", 0.4306, 0.3607, 0.9799], ["O", 0.113, 0.5867, 0.6978], ["O", 0.882, 0.6735, 0.692], ["O", 0.1189, 0.2546, 0.5535], ["Ba", 0.9481, 0.9635, 0.5236], ["O", 0.4545, 0.0796, 0.7139], ["Ge", 0.0179, 0.3577, 0.5488], ["Ba", 0.3766, 0.2566, 0.7687], ["O", 0.7068, 0.8535, 0.9243], ["Ge", 0.8054, 0.937, 0.9417], ["O", 0.7998, 0.2349, 0.6559], ["Ba", 0.1051, 0.3839, 0.7173], ["Ba", 0.3215, 0.6088, 0.721], ["O", 0.3951, 0.4532, 0.4948], ["Ge", 0.0235, 0.6951, 0.6879], ["Ge", 0.5253, 0.508, 0.5076], ["O", 0.9563, 0.4674, 0.4269], ["O", 0.7128, 0.1002, 0.8761], ["Ba", 0.9879, 0.7878, 0.4448], ["O", 0.1379, 0.3985, 0.8646], ["O", 0.1181, 0.128, 0.4047], ["O", 0.2808, 0.7587, 0.4227], ["Ba", 0.0177, 0.8139, 0.8809], ["O", 0.6262, 0.4237, 0.4885], ["O", 0.8574, 0.9453, 0.8431], ["Ba", 0.5872, 0.2003, 0.6809], ["Ba", 0.1562, 0.5241, 0.6328], ["O", 0.1466, 0.3332, 0.6539], ["Ge", 0.8451, 0.0596, 0.8709], ["Ba", 0.2681, 0.9684, 0.4349], ["Ba", 0.742, 0.3768, 0.6133], ["O", 0.8513, 0.1235, 0.4944], ["Ba", 0.8276, 0.7201, 0.6228], ["O", 0.9028, 0.3232, 0.5742], ["O", 0.2709, 0.0541, 0.7615], ["Ba", 0.5669, 0.4956, 0.8346], ["Ba", 0.5117, 0.8599, 0.6756], ["O", 0.9656, 0.367, 0.508], ["O", 0.8024, 0.444, 0.8135], ["Ge", 0.8562, 0.165, 0.6904], ["O", 0.0803, 0.4758, 0.5659], ["O", 0.0561, 0.8151, 0.7102], ["O", 0.6336, 0.2205, 0.5742], ["O", 0.5187, 0.1039, 0.6268], ["O", 0.5436, 0.6459, 0.4951], ["O", 0.1185, 0.1423, 0.9841], ["Ba", 0.2082, 0.4541, 0.8052], ["O", 0.2834, 0.9908, 0.9522], ["Ba", 0.3012, 0.1948, 0.6503], ["O", 0.6285, 0.6331, 0.3964], ["O", 0.4643, 0.7673, 0.961], ["O", 0.3747, 0.9488, 0.8874], ["O", 0.2895, 0.5974, 0.5875], ["O", 0.758, 0.434, 0.9643], ["Ba", 0.1846, 0.8393, 0.77], ["O", 0.6354, 0.6796, 0.8088], ["O", 0.2321, 0.0513, 0.6931], ["O", 0.0317, 0.7163, 0.9506], ["Ba", 0.7894, 0.2934, 0.7715], ["O", 0.9216, 0.4844, 0.918], ["O", 0.8785, 0.8716, 0.9729], ["O", 0.2631, 0.9143, 0.8277], ["O", 0.988, 0.3306, 0.9677], ["O", 0.3845, 0.3789, 0.823], ["O", 0.201, 0.868, 0.5456], ["O", 0.5008, 0.9329, 0.8248], ["Ge", 0.5171, 0.2204, 0.5997], ["O", 0.9412, 0.9697, 0.4197], ["Ba", 0.4996, 0.778, 0.7749], ["O", 0.4345, 0.1397, 0.9187], ["O", 0.1739, 0.6882, 0.5005], ["Ba", 0.8217, 0.8838, 0.7079], ["Ba", 0.1101, 0.6829, 0.5636], ["Ba", 0.2428, 0.0869, 0.5599], ["Ba", 0.4797, 0.7516, 0.4424], ["Ba", 0.3339, 0.7167, 0.8512], ["O", 0.8349, 0.8482, 0.4828], ["Ge", 0.8872, 0.974, 0.7992], ["Ba", 0.1087, 0.934, 0.6562], ["O", 0.3489, 0.8696, 0.7244], ["Ge", 0.3197, 0.0587, 0.9133], ["O", 0.4741, 0.9566, 0.4244], ["O", 0.7395, 0.0508, 0.9583], ["O", 0.6236, 0.8185, 0.7246], ["Ba", 0.2561, 0.7579, 0.9509], ["O", 0.3049, 0.6727, 0.7846], ["Ba", 0.0697, 0.1103, 0.7423], ["O", 0.3873, 0.2302, 0.5808], ["O", 0.9226, 0.255, 0.7179], ["O", 0.7108, 0.8566, 0.6502], ["Ge", 0.3783, 0.9836, 0.8418], ["Ba", 0.3354, 0.3146, 0.8818], ["Ba", 0.7516, 0.4772, 0.4356], ["O", 0.8419, 0.2745, 0.9179], ["O", 0.1879, 0.7028, 0.8921], ["Ba", 0.6374, 0.0286, 0.7636], ["O", 0.3465, 0.8506, 0.4895], ["Ge", 0.3303, 0.0122, 0.7236], ["O", 0.3005, 0.5351, 0.9532], ["O", 0.7838, 0.2772, 0.4271], ["O", 0.3694, 0.1252, 0.8377], ["O", 0.1165, 0.6229, 0.4006], ["Ba", 0.4962, 0.5514, 0.6199], ["O", 0.6163, 0.1368, 0.4035], ["O", 0.4494, 0.5138, 0.4231], ["Ba", 0.6465, 0.8043, 0.8617], ["O", 0.1288, 0.27, 0.7787], ["Ba", 0.507, 0.5459, 0.93], ["O", 0.2084, 0.1233, 0.8956], ["Ba", 0.7639, 0.0211, 0.4492], ["Ba", 0.5664, 0.2, 0.8411], ["Ba", 0.0269, 0.1552, 0.9265], ["O", 0.9526, 0.0662, 0.6772], ["Ba", 0.2473, 0.547, 0.4521], ["O", 0.5113, 0.6487, 0.8769], ["Ba", 0.6802, 0.9678, 0.5969], ["O", 0.9517, 0.1482, 0.8622], ["Ba", 0.7282, 0.7414, 0.5285], ["O", 0.262, 0.3073, 0.4287], ["O", 0.5275, 0.3318, 0.629], ["Ba", 0.7618, 0.2782, 0.523], ["O", 0.1713, 0.0824, 0.6157], ["O", 0.5858, 0.8258, 0.5648], ["O", 0.7449, 0.1007, 0.7109], ["O", 0.0458, 0.7168, 0.6433]]}, "structure_after_r2scan": {"lattice_angstrom": [[12.272, 0.0, 0.0], [0.0, 12.272, 0.0], [0.0, 0.0, 39.924]], "sites_fractional": [["Ga", 0.0163, 0.02, 0.3875], ["Ga", 0.2162, 0.2298, 0.3893], ["Ga", 0.0184, 0.5197, 0.3862], ["Ga", 0.2248, 0.7212, 0.3813], ["Ga", 0.5219, 0.0285, 0.3914], ["Ga", 0.7302, 0.2218, 0.3902], ["Ga", 0.5113, 0.5297, 0.3819], ["Ga", 0.7069, 0.7136, 0.3692], ["Sb", 0.1193, 0.3717, 0.3475], ["Sb", 0.3733, 0.1283, 0.3512], ["Sb", 0.1239, 0.879, 0.3472], ["Sb", 0.3717, 0.6268, 0.3425], ["Sb", 0.6251, 0.3722, 0.3498], ["Sb", 0.8725, 0.1252, 0.3484], ["Sb", 0.6165, 0.8879, 0.346], ["Sb", 0.8795, 0.6224, 0.3447], ["Ga", 0.9955, 0.2492, 0.3082], ["Ga", 0.253, 0.0009, 0.3092], ["Ga", 0.0026, 0.7557, 0.3073], ["Ga", 0.2465, 0.4939, 0.3074], ["Ga", 0.4975, 0.2502, 0.3095], ["Ga", 0.7542, 0.0013, 0.3077], ["Ga", 0.4985, 0.753, 0.3064], ["Ga", 0.7468, 0.4938, 0.308], ["Sb", 0.125, 0.125, 0.269], ["Sb", 0.375, 0.375, 0.269], ["Sb", 0.125, 0.625, 0.269], ["Sb", 0.375, 0.875, 0.269], ["Sb", 0.625, 0.125, 0.269], ["Sb", 0.875, 0.375, 0.269], ["Sb", 0.625, 0.625, 0.269], ["Sb", 0.875, 0.875, 0.269], ["Ga", 0.0, 0.0, 0.2305], ["Ga", 0.25, 0.25, 0.2305], ["Ga", 0.0, 0.5, 0.2305], ["Ga", 0.25, 0.75, 0.2305], ["Ga", 0.5, 0.0, 0.2305], ["Ga", 0.75, 0.25, 0.2305], ["Ga", 0.5, 0.5, 0.2305], ["Ga", 0.75, 0.75, 0.2305], ["Sb", 0.125, 0.375, 0.1921], ["Sb", 0.375, 0.125, 0.1921], ["Sb", 0.125, 0.875, 0.1921], ["Sb", 0.375, 0.625, 0.1921], ["Sb", 0.625, 0.375, 0.1921], ["Sb", 0.875, 0.125, 0.1921], ["Sb", 0.625, 0.875, 0.1921], ["Sb", 0.875, 0.625, 0.1921], ["Ga", 0.0, 0.25, 0.1537], ["Ga", 0.25, 0.0, 0.1537], ["Ga", 0.0, 0.75, 0.1537], ["Ga", 0.25, 0.5, 0.1537], ["Ga", 0.5, 0.25, 0.1537], ["Ga", 0.75, 0.0, 0.1537], ["Ga", 0.5, 0.75, 0.1537], ["Ga", 0.75, 0.5, 0.1537], ["Sb", 0.125, 0.125, 0.1153], ["Sb", 0.375, 0.375, 0.1153], ["Sb", 0.125, 0.625, 0.1153], ["Sb", 0.375, 0.875, 0.1153], ["Sb", 0.625, 0.125, 0.1153], ["Sb", 0.875, 0.375, 0.1153], ["Sb", 0.625, 0.625, 0.1153], ["Sb", 0.875, 0.875, 0.1153], ["Ga", 0.9998, 0.9957, 0.0743], ["Ga", 0.2499, 0.2495, 0.0777], ["Ga", 0.0038, 0.5018, 0.0741], ["Ga", 0.2507, 0.7481, 0.0738], ["Ga", 0.5, 0.9931, 0.0756], ["Ga", 0.7565, 0.2473, 0.0783], ["Ga", 0.4996, 0.501, 0.0794], ["Ga", 0.7537, 0.7498, 0.0743], ["Sb", 0.149, 0.3839, 0.0369], ["Sb", 0.3642, 0.1163, 0.0397], ["Sb", 0.1217, 0.8703, 0.0315], ["Sb", 0.3837, 0.6143, 0.0374], ["Sb", 0.6248, 0.3728, 0.0447], ["Sb", 0.8757, 0.1309, 0.0366], ["Sb", 0.6258, 0.8751, 0.0347], ["Sb", 0.8776, 0.6253, 0.0331], ["Ga", 0.0369, 0.2387, 0.005], ["Ga", 0.224, 0.0288, 0.9954], ["Ga", 0.9785, 0.7667, 0.9884], ["Ga", 0.3177, 0.4522, 0.9947], ["Ga", 0.4943, 0.2502, 0.0094], ["Ga", 0.7021, 0.0578, 0.003], ["Ga", 0.5335, 0.7046, 0.9983], ["Ga", 0.7237, 0.503, 0.0033], ["O", 0.8141, 0.0647, 0.792], ["Ba", 0.8256, 0.6183, 0.8055], ["Ba", 0.67, 0.5593, 0.6941], ["O", 0.2955, 0.3869, 0.7371], ["O", 0.8921, 0.9636, 0.9093], ["O", 0.8721, 0.778, 0.5636], ["Ba", 0.5278, 0.9277, 0.9448], ["Ba", 0.1373, 0.0925, 0.8277], ["O", 0.5355, 0.3468, 0.8899], ["O", 0.5899, 0.1499, 0.9899], ["Ge", 0.2144, 0.8004, 0.5029], ["O", 0.0199, 0.9435, 0.7909], ["O", 0.8094, 0.8379, 0.7774], ["Ba", 0.0136, 0.1716, 0.6193], ["Ge", 0.8754, 0.3597, 0.9442], ["Ba", 0.8113, 0.6285, 0.9296], ["Ba", 0.0065, 0.2824, 0.443], ["Ba", 0.4599, 0.3055, 0.4404], ["Ba", 0.9223, 0.3401, 0.859], ["O", 0.8536, 0.6684, 0.8672], ["O", 0.5126, 0.4757, 0.5489], ["O", 0.6354, 0.6038, 0.9817], ["O", 0.5902, 0.1804, 0.7778], ["O", 0.1294, 0.8965, 0.483], ["Ba", 0.4198, 0.6956, 0.5466], ["Ba", 0.6305, 0.2137, 0.9277], ["O", 0.6927, 0.5133, 0.6328], ["Ba", 0.1253, 0.4946, 0.9154], ["Ba", 0.2968, 0.3763, 0.5497], ["O", 0.4753, 0.5931, 0.6742], ["O", 0.4242, 0.3518, 0.9827], ["O", 0.1074, 0.5399, 0.6938], ["O", 0.8773, 0.628, 0.6893], ["O", 0.1176, 0.2142, 0.5516], ["Ba", 0.9397, 0.9197, 0.5211], ["O", 0.4651, 0.0206, 0.7115], ["Ge", 0.0145, 0.3142, 0.5455], ["Ba", 0.3737, 0.2104, 0.7663], ["O", 0.7147, 0.8232, 0.9263], ["Ge", 0.8055, 0.9168, 0.9428], ["O", 0.8038, 0.1905, 0.6553], ["Ba", 0.11, 0.339, 0.7143], ["Ba", 0.3147, 0.5773, 0.7167], ["O", 0.3888, 0.4267, 0.4913], ["Ge", 0.0189, 0.6497, 0.6846], ["Ge", 0.5196, 0.4769, 0.5047], ["O", 0.9617, 0.4847, 0.4267], ["O", 0.7066, 0.0658, 0.8756], ["Ba", 0.0066, 0.7574, 0.4443], ["O", 0.1398, 0.3694, 0.8632], ["O", 0.1219, 0.1182, 0.4042], ["O", 0.2804, 0.7576, 0.4218], ["Ba", 0.0156, 0.7846, 0.8807], ["O", 0.6187, 0.3941, 0.4845], ["O", 0.8597, 0.914, 0.8434], ["Ba", 0.5967, 0.1229, 0.6719], ["Ba", 0.1426, 0.4787, 0.6273], ["O", 0.1504, 0.2882, 0.6512], ["Ge", 0.841, 0.0295, 0.8703], ["Ba", 0.2658, 0.9599, 0.4356], ["Ba", 0.7396, 0.3275, 0.6104], ["O", 0.7971, 0.0513, 0.5025], ["Ba", 0.8179, 0.6808, 0.6206], ["O", 0.9002, 0.2806, 0.571], ["O", 0.281, 0.9994, 0.7588], ["Ba", 0.5726, 0.4624, 0.8368], ["Ba", 0.5166, 0.8022, 0.6722], ["O", 0.9663, 0.3194, 0.504], ["O", 0.7903, 0.4051, 0.8137], ["Ge", 0.8622, 0.1233, 0.6901], ["O", 0.0732, 0.4368, 0.5611], ["O", 0.0543, 0.7673, 0.7078], ["O", 0.6316, 0.181, 0.5696], ["O", 0.515, 0.049, 0.6173], ["O", 0.5416, 0.6153, 0.4935], ["O", 0.1212, 0.1311, 0.9845], ["Ba", 0.2237, 0.4234, 0.8007], ["O", 0.2774, 0.9697, 0.9538], ["Ba", 0.3036, 0.149, 0.6457], ["O", 0.6273, 0.6269, 0.3968], ["O", 0.4599, 0.745, 0.9608], ["O", 0.3638, 0.9184, 0.8892], ["O", 0.2809, 0.5536, 0.5855], ["O", 0.7627, 0.4211, 0.9647], ["Ba", 0.1858, 0.8029, 0.7701], ["O", 0.6338, 0.6447, 0.8096], ["O", 0.2408, 0.0045, 0.6904], ["O", 0.0142, 0.7076, 0.9481], ["Ba", 0.7849, 0.2529, 0.77], ["O", 0.921, 0.4573, 0.9156], ["O", 0.8879, 0.8825, 0.9766], ["O", 0.2433, 0.8827, 0.8306], ["O", 0.9916, 0.3153, 0.9665], ["O", 0.3937, 0.3368, 0.8211], ["O", 0.2084, 0.8224, 0.547], ["O", 0.48, 0.8766, 0.8272], ["Ge", 0.5137, 0.1741, 0.594], ["O", 0.955, 0.9488, 0.4221], ["Ba", 0.5013, 0.7331, 0.7723], ["O", 0.4285, 0.1115, 0.9184], ["O", 0.1582, 0.6687, 0.4957], ["Ba", 0.819, 0.8354, 0.7062], ["Ba", 0.0953, 0.6488, 0.56], ["Ba", 0.2395, 0.0435, 0.5565], ["Ba", 0.479, 0.7411, 0.4433], ["Ba", 0.3395, 0.686, 0.8512], ["O", 0.8352, 0.7955, 0.4781], ["Ge", 0.879, 0.9401, 0.7987], ["Ba", 0.109, 0.8887, 0.6539], ["O", 0.3511, 0.8154, 0.7211], ["Ge", 0.312, 0.032, 0.9141], ["O", 0.4759, 0.9525, 0.4272], ["O", 0.7267, 0.0263, 0.9574], ["O", 0.6286, 0.7521, 0.7208], ["Ba", 0.2505, 0.7361, 0.9503], ["O", 0.3038, 0.6371, 0.7854], ["Ba", 0.0781, 0.065, 0.7387], ["O", 0.3833, 0.1902, 0.5761], ["O", 0.9257, 0.2139, 0.7181], ["O", 0.7115, 0.8328, 0.6464], ["Ge", 0.3648, 0.9457, 0.843], ["Ba", 0.3326, 0.281, 0.8796], ["Ba", 0.7493, 0.4763, 0.4361], ["O", 0.8377, 0.2493, 0.9196], ["O", 0.19, 0.6746, 0.8921], ["Ba", 0.6343, 0.9903, 0.7612], ["O", 0.3505, 0.8164, 0.4908], ["Ge", 0.3375, 0.959, 0.7204], ["O", 0.2897, 0.5191, 0.9552], ["O", 0.796, 0.2796, 0.4268], ["O", 0.3653, 0.0862, 0.8366], ["O", 0.122, 0.6221, 0.3974], ["Ba", 0.4911, 0.4978, 0.617], ["O", 0.6203, 0.1318, 0.4066], ["O", 0.4469, 0.5002, 0.4215], ["Ba", 0.65, 0.7739, 0.8607], ["O", 0.1437, 0.2213, 0.7753], ["Ba", 0.4997, 0.5188, 0.9325], ["O", 0.2011, 0.0947, 0.8955], ["Ba", 0.7633, 0.9765, 0.448], ["Ba", 0.5608, 0.1685, 0.8391], ["Ba", 0.0218, 0.1294, 0.9274], ["O", 0.9614, 0.0276, 0.6769], ["Ba", 0.2506, 0.529, 0.4477], ["O", 0.5173, 0.6203, 0.8789], ["Ba", 0.6786, 0.9281, 0.5888], ["O", 0.9452, 0.1219, 0.8625], ["Ba", 0.7318, 0.6897, 0.5252], ["O", 0.2482, 0.3034, 0.428], ["O", 0.5256, 0.2756, 0.6268], ["Ba", 0.7558, 0.2379, 0.5173], ["O", 0.1687, 0.0384, 0.613], ["O", 0.5943, 0.7673, 0.5645], ["O", 0.7535, 0.0563, 0.7113], ["O", 0.0386, 0.6751, 0.6404]]}, "definitions": "The barrier for holes is the channel's valence edge less the insulator's, and that for electrons is the insulator's conduction edge less the channel's. By our own rule, the glass's valence edge passes over one filled level for every 20 anions, which in oxides usually puts it 0.2 to 0.7 eV under the highest, and with nitrogen can put it further. Its conduction edge passes over up to as many empty levels that are spread over fewer than ten atoms.", "run_times": ["r²SCAN and HSE06 on the channel's crystal in our DFT code (8 atoms): 64 s on 16 vCPUs (AMD EPYC).", "melt, quench and vibrations of the glass with PET-MAD, 6 runs (99 atoms): 1,692 to 2,263 s each on 4 vCPUs (AMD EPYC).", "r²SCAN relaxation of the glass in our DFT code, 6 runs (99 atoms): 200 to 810 s each on 16 vCPUs (AMD EPYC, Intel Xeon).", "levels of the glass in our DFT code, once with HSE06 and twice with dielectric-dependent PBE0, 6 runs (99 atoms): 395 to 1,035 s each on 16 vCPUs (AMD EPYC, Intel Xeon).", "melt and quench of the insulator on the channel with PET-MAD, 10 runs (243 atoms): 666 to 3,093 s each on 16 vCPUs (AMD EPYC, Intel Xeon).", "r²SCAN relaxation of the stack in our DFT code, 10 runs (243 atoms): 465 to 885 s each on 16 vCPUs (AMD EPYC, Intel Xeon)."]}